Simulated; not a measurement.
{"formula": "Ba2SrSbO6", "space_group": "Fm-3m", "property": "magnetic ground state among collinear orders", "method": {"name": "r²SCAN", "program": "dft", "known_error": "On oxides and halides that come out as metals without a U in our tests, it told rightly whether a magnet has a net moment or is an antiferromagnet in 25 of 44, and gave moments to 32 of 38 that have no magnetic order. Its competing phases and elements may have used any of our builds. Put on one zero, their energies agreed within 0.13 meV per atom in nine of ten, but about one magnetic run in fifty ended in another state."}, "notes": ["The moments are spins alone, and a site's is that within a sphere whose radius is about 0.4 of its atom's shortest bond.", "The values with spin–orbit coupling rest on a further run, with no atom moved and the spins started along c. All the others leave it out.", "r²SCAN can give a metal moments that are too large, or that the real one lacks, and can choose the wrong order."], "caution": "Some of these results are doubtful; see the notes after them.", "structure": {"cell": {"a": 8.698}, "sites": [["Ba", "8c", 0.25, 0.25, 0.25], ["Sr", "4a", 0, 0, 0], ["Sb", "4b", 0.5, 0.5, 0.5], ["O", "24e", 0.2731, 0, 0]], "relaxed_in": "r²SCAN", "starting_structure": "a calculated one from the Open Quantum Materials Database"}, "values": {"magnetic_order": "ferromagnetic", "kind_of_order_is_decided_in_this_method": true, "net_moment_μB_per_formula_unit": 1.0, "magnetisation_T": 0.071, "site_moments_μB": {"O": 0.16}, "spin_polarisation_at_fermi_level_percent": -100, "whole_band_gap_of_the_insulating_spin_eV": 5.1, "with_spin_orbit": {"sizes_of_spin_moments_μB": {"O": 0.16}, "net_spin_moment_μB_per_formula_unit": 1.0}, "without_it_on_the_same_k_points": {"sizes_of_spin_moments_μB": {"O": 0.16}, "net_spin_moment_μB_per_formula_unit": 1.0}, "list_of_orders": [{"order": "parallel spins", "energy_meV_per_magnetic_atom": 0}, {"order": "parallel spins (0.2 μB on only 1/3 of the O)", "energy_meV_per_magnetic_atom": 4.3}, {"order": "no moments", "energy_meV_per_magnetic_atom": 10.1}]}, "ground_state": {"method": "r²SCAN", "program": "dft", "energy_above_hull_meV_per_atom": 61}, "notes_on_the_results": {"notes": ["By their coarse meshes of k-points, the list's energies can be several meV off.", "The polarisation is averaged over about 0.1 eV, and is negative since it favours the minority spin.", "This is the lowest state found from eight collinear starts. The list's distances and energies, per O, are from rougher runs with fewer k-points, on the structure relaxed from parallel spins. With the full k-points, and relaxed only where that promised a gain, the best other state lies 9.9 meV per O higher.", "It is a half-metal, with its gap in the majority spin. The crystal's carriers and moments are those of holes in its anions' p bands. A functional without exact exchange spreads such holes too far, and so can a hybrid on the same symmetric structure. A real crystal would probably trap them, on single anions or in bonds between two, and not be a magnetic metal."]}}